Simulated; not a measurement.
{"formula": "RhIr5", "space_group": "P4/mmm", "property": "plasma frequency and Fermi velocity", "method": {"name": "r²SCAN", "program": "The DFT code and BoltzTraP2 26.3.1", "known_error": "In our tests on 28 metals, its plasma frequencies missed the measured ones by 13% in the median and were mostly too high, most of all in the magnets Fe and FeSn, at 1.7 and 2.6 times the measured."}, "notes": ["BoltzTraP2 interpolated the bands from 1467 irreducible k-points. The sums over the Fermi surface are at 300 K, without spin–orbit coupling. The plasma frequency is Drude's, unscreened. All electrons are taken to have one mean free path λ, which isn't calculated. Correlations that make electrons heavier are left out."], "structure": {"cell": {"a": 2.713, "c": 11.511}, "sites": [["Rh", "1a", 0, 0, 0], ["Ir", "1d", 0.5, 0.5, 0.5], ["Ir", "2g", 0, 0, 0.3322], ["Ir", "2h", 0.5, 0.5, 0.167]], "relaxed_in": "r²SCAN", "starting_structure": "a calculated one from the Alexandria database"}, "values": {"plasma_frequency_eV": 9.46, "rms_fermi_velocity_1e5_m_per_s": 7.31, "resistivity_times_mean_free_path_1e-16_ohm_m2": 4.22, "lowest_plasma_frequency_eV": 8.83, "highest_plasma_frequency_eV": 9.76, "resistivity_times_mean_free_path_along_best_axis_1e-16_ohm_m2": 3.96, "resistivity_times_mean_free_path_along_worst_axis_1e-16_ohm_m2": 4.89}, "ground_state": {"method": "r²SCAN", "program": "dft", "energy_above_hull_meV_per_atom": 6, "magnetic_order": "none"}, "notes_on_the_results": {"notes": ["The plasma frequency is 9.76 eV in the ab plane and 8.83 along c, with a root mean square of 9.46. On their own k-mesh, these sums have 0.91 states per eV and atom at the Fermi level.", "The resistivity times λ is 3.96 × 10⁻¹⁶ Ω m² in the ab plane and 4.89 along c, with a harmonic mean of 4.22."]}, "run_times": {"this_property": ["r²SCAN single point with band energies, 5 runs (6 atoms, 512 k-points): from 15 s (bands at 98 k-points) to 28 s (bands at 320 k-points) on 4 vCPUs (AMD EPYC), summing to 1.9 min.", "r²SCAN single point with band energies, 3 runs (6 atoms, 512 k-points): from 9 s (bands at 588 k-points) to 10 s (bands at 733 k-points) on 16 vCPUs (AMD EPYC), summing to 28 s.", "BoltzTraP2, band interpolation and Boltzmann transport, 4 runs (6 atoms, 14 bands): from 25 s (98 irreducible k-points) to 46 s (1,467 irreducible k-points) on 4 vCPUs (AMD EPYC), summing to 2.2 min.", "Together these used 24 vCPU-minutes."]}}